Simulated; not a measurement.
{"formula": "Co2OF3", "space_group": "C2/m", "property": "orbital make-up of the electronic states", "method": {"name": "r²SCAN+U (U = 2.3 eV on Co), with Löwdin's projections of the states", "program": "our DFT code", "known_error": "In our tests on eleven compounds of Cr to Ni, VASP's U, which acts on other orbitals than our DFT code's, gave the d states 1 to 9 points more of the valence edge, in one made the lowest empty state another band's, and moved the d states' centre up by up to 0.4 eV and the anion's p down by up to 0.6 in the five where those were compared, while another choice of orbitals often changes a share by 10 to 60% of itself."}, "notes": ["Our DFT code projects the states on free atoms' orbitals, made orthogonal by Löwdin's method, and our own script averages over energy, so counts and shares are approximate.", "A shell's centre is the mean energy of the middle 80% of its filled states, over all its element's atoms, and its marks are the means around their 10% and 90% points. Its count includes its share of the bonds, so a formally empty shell has one too.", "What a shell has below the lowest energy that is counted, as in the 2s bands of N, O and F, is left out, so its count can be short.", "Energies are from the valence-band top, and states are counted down to −12 eV. A shell may have gaps between its marks, so its centre is a mean and needn't be a level. Weight in a distant band can pull a mark far out, and the centre too.", "The U lowers the filled states of the shell that it acts on and raises the empty ones, so these figures depend on its size.", "The shares of the highest filled and the lowest empty state are means over any states that are degenerate with them. Those within 0.3 eV can differ, since a flatter band nearby can outweigh that state.", "The rest of the states lies in shells that aren't named, such as most elements' outer s, or in no orbital, as between the atoms. Most metals' empty p shells aren't projected on, so their neighbours' counts and shares take in part of that weight.", "The remaining notes are on the crystal's structure and ground state.", "In our tests on five chlorides and bromides, the gap in r²SCAN with a U was up to 1.5 eV too narrow. We have tested no fluoride, whose gap may be several eV too narrow.", "r²SCAN+U can choose the wrong magnetic order, or give one to a crystal that really has none."], "caution": "The crystal's structure or ground state is in some doubt; see the notes after the results.", "structure": {"cell": {"a": 8.983, "b": 6.531, "c": 8.995, "beta": 93.31}, "sites": [["Co", "2a", 0, 0, 0], ["Co", "2d", 0, 0.5, 0.5], ["Co", "4i", 0.1471, 0, 0.6142], ["Co", "4i", 0.2405, 0, 0.2625], ["Co", "4i", 0.3934, 0, 0.8952], ["O", "4g", 0, 0.2806, 0], ["O", "4i", 0.278, 0, 0.4795], ["F", "4h", 0, 0.1912, 0.5], ["F", "4i", 0.0101, 0, 0.2334], ["F", "4i", 0.2252, 0, 0.0351], ["F", "4i", 0.4699, 0, 0.2713], ["F", "8j", 0.2424, 0.3087, 0.2416]], "relaxed_in": "r²SCAN+U (U = 2.3 eV on Co)", "starting_structure": "a calculated one from the Materials Project"}, "values": {"filled_shells": {"Co 3d": {"electrons_per_atom": 7.0, "centre_eV": -3.6, "lower_mark_eV": -6.8, "upper_mark_eV": -0.7}, "O 2p": {"electrons_per_atom": 5.1, "centre_eV": -2.87, "lower_mark_eV": -6.2, "upper_mark_eV": -0.8}, "F 2p": {"electrons_per_atom": 5.7, "centre_eV": -4.56, "lower_mark_eV": -6.6, "upper_mark_eV": -2.5}}, "shares_within_0.3_eV_of_the_valence_band_top_percent": {"Co 3d": 75, "O 2p": 16, "F 2p": 8, "the rest": 1}, "shares_within_0.3_eV_of_the_conduction_band_bottom_percent": {"Co 3d": 69, "O 2p": 25, "F 2p": 4, "the rest": 2}, "shares_of_the_highest_filled_state_percent": {"Co 3d": 69, "O 2p": 22, "F 2p": 8}, "shares_of_the_lowest_empty_state_percent": {"Co 3d": 71, "O 2p": 23, "F 2p": 4, "the rest": 2}, "other_spins_edge_below_the_valence_band_top_eV": 0.28, "other_spins_edge_above_the_conduction_band_bottom_eV": 0.55, "top_and_bottom_have_opposite_spins": true}, "ground_state": {"method": "r²SCAN+U", "program": "our DFT code", "energy_above_hull_meV_per_atom": 69, "magnetic_order": "ferrimagnetic", "kind_of_order_is_decided_in_this_method": false}, "notes_on_the_results": {"notes": ["The remaining notes are on the crystal's structure and ground state.", "Another structure of this formula, one from the Materials Project in space group Imma, lies 8 meV per atom below the crystal.", "The electrons with a U may settle in several states, and this is the lowest that a search found in this cell."]}, "run_times": {"this_property": ["Our DFT code, r²SCAN+U single point with density of states (24 atoms, 144 k-points, 847-point k-mesh for the density of states, spin-polarised): 3.6 min on 16 vCPUs (Intel Xeon)."]}}